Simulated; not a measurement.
{"material": "amorphous Sb₉Se₉₁", "family": "selector and phase-change alloys", "design": {"base": "Se", "second": "Sb", "second_percent": 9, "third": null, "third_percent": 0, "fourth": null, "fourth_percent": 0}, "nominal_atomic_percent": {"Sb": 9.0, "Se": 91.0}, "method": "One cell of this glass. A learned potential (a NEP) made a melt of about 101 atoms at 1400 K. The DFT code then cooled it on r²SCAN+rVV10's own forces, from 1200 to 300 K at 14 K/ps under 0.3 GPa, at Γ, with large-core PAW datasets, a cutoff of 300 eV, a smearing of 0.15 eV, steps of 10 fs and a loose convergence of the electrons. It then relaxed the atoms and the volume at 0 K, with its usual datasets. One cell's values scatter about the glass's. The load was chosen to bring six trial glasses near their measured densities when a learned potential cooled them. So fast a quench leaves more disorder than a real glass has, and the composition may really crystallise or unmix. The DFT code calculated the cells in r²SCAN+rVV10 at Γ, without spin. A cell counts as relaxed if no force is over 0.15 eV/Å. A learned potential proposes how the ions follow a strain or a field, and directions in which it slides are pinned. That can leave one cell's modulus a fifth too high. The moduli are Voigt's averages, an upper bound. Neighbours are counted within 0.4 Å of the sum of their covalent radii but not across four-membered rings, and their means are over the atoms. The mean bond length averages each kind of bond's median. The formation energy is from the elements' crystals, in the same build and at the same cutoff but on their own k-meshes, with no correction. The electrons' responses are plain r²SCAN's. ε∞ and the Born charges are by perturbation theory, on a shifted 2×2×2 mesh. The spectrum is the DFT code's, of independent electrons on a 2×2×2 mesh, with the empty bands raised by HSE06's shift. Tauc's line is fitted where α is 100,000 to 400,000 per cm. The index is at 1550 nm, from that spectrum alone. The index leaves out the defects' absorption, below the Tauc gap or under 0.25 eV in r²SCAN. From that cut up to the foot of the range of Tauc's fit, or to 0.2 eV above the cut if that is higher, ε₂ is capped by a curve of Tauc's form, (1 − cut/E)², which is scaled to meet the spectrum there, so that ε₂ falls to zero with no step. That shape is a choice. The cut, and the share of ε₂ that the cap keeps, are the whole glass's. A nearly gapless cell's index can be a fifth from the others'. In plain r²SCAN this cell's gap is 1.40 eV at Γ, but 1.28 eV on the spectrum's mesh, so a gap at Γ overstates its band gap.", "check_against_measurements": "None of these values has been checked against measurements.", "atoms_in_the_cell": {"Sb": 10, "Se": 94}, "density_g_per_cm3": 4.367, "youngs_modulus_gpa": null, "mean_coordination": 2.096, "mean_bond_length_angstrom": 2.426, "formation_energy_ev_per_atom": 0.023, "static_dielectric_constant": 8.917, "refractive_index": 2.644, "tauc_gap_ev": null, "bulk_modulus_gpa": null, "shear_modulus_gpa": null, "electronic_dielectric_constant": 7.227, "hse06_gap_between_levels_at_gamma_ev": 1.91, "failures": [], "structure_relaxed_by_dft": {"cubic_cell_side_angstrom": 14.867, "positions_angstrom": {"Sb": [[4.873, 7.856, 12.779], [4.504, 13.924, 13.817], [7.267, 3.553, 5.367], [9.201, 8.385, 7.745], [13.791, 3.254, 9.953], [3.464, 5.876, 8.646], [12.64, 6.549, 6.47], [6.404, 7.01, 3.54], [10.184, 7.873, 2.579], [3.988, 5.49, 0.985]], "Se": [[0.853, 8.409, 8.841], [0.452, 1.605, 7.091], [3.811, 4.674, 5.308], [4.752, 1.633, 1.48], [3.927, 10.287, 12.868], [7.323, 11.281, 8.169], [0.189, 12.897, 8.03], [2.475, 3.251, 3.862], [8.23, 4.6, 9.697], [11.98, 8.675, 5.083], [14.18, 4.026, 4.177], [0.724, 6.715, 5.476], [11.746, 11.63, 3.168], [8.064, 14.288, 13.003], [11.368, 5.849, 14.718], [13.271, 7.03, 11.213], [13.478, 2.018, 13.389], [5.064, 8.574, 6.744], [1.046, 4.54, 10.55], [0.806, 8.825, 6.556], [7.603, 2.36, 3.033], [9.638, 7.431, 0.011], [5.116, 10.568, 1.263], [7.314, 10.202, 11.642], [4.749, 0.659, 11.786], [12.081, 5.099, 10.671], [2.133, 11.645, 7.68], [11.981, 0.702, 5.816], [13.353, 7.078, 14.674], [8.404, 4.262, 13.277], [13.318, 8.496, 9.375], [4.271, 9.583, 3.202], [14.216, 7.003, 1.994], [2.869, 6.608, 4.397], [5.375, 11.534, 11.443], [5.031, 13.758, 6.636], [11.942, 0.345, 1.517], [10.613, 13.295, 8.399], [2.077, 3.267, 13.799], [1.4, 11.934, 0.245], [9.657, 12.522, 13.269], [9.389, 2.695, 6.592], [13.724, 14.118, 4.846], [2.852, 1.131, 4.617], [5.394, 9.938, 8.635], [10.433, 9.183, 9.914], [1.976, 9.278, 2.618], [7.983, 9.051, 3.325], [8.658, 0.968, 14.647], [4.489, 3.695, 9.671], [8.37, 5.764, 4.701], [8.212, 10.769, 13.749], [13.986, 0.943, 0.578], [11.341, 2.189, 2.877], [9.488, 3.365, 2.059], [4.338, 3.984, 13.769], [9.899, 12.152, 4.514], [12.208, 0.199, 8.043], [9.451, 7.661, 11.511], [3.421, 7.58, 10.609], [10.359, 6.078, 7.531], [14.259, 13.974, 11.548], [8.263, 0.59, 6.782], [9.338, 14.188, 10.065], [7.032, 3.654, 11.491], [14.718, 3.84, 7.569], [3.012, 7.552, 14.57], [7.685, 6.843, 10.192], [2.947, 0.461, 0.508], [2.16, 1.036, 8.599], [2.972, 13.938, 11.719], [6.785, 12.276, 6.12], [0.688, 10.79, 3.758], [0.221, 12.582, 2.083], [9.962, 2.529, 13.438], [12.335, 0.437, 12.119], [14.585, 4.649, 1.95], [11.01, 10.118, 1.51], [5.753, 6.433, 7.458], [0.173, 10.123, 14.17], [7.434, 0.42, 8.909], [4.122, 2.164, 7.943], [13.63, 12.283, 6.231], [4.999, 0.645, 3.605], [11.999, 4.816, 4.621], [0.876, 5.022, 12.825], [11.115, 9.979, 6.822], [13.023, 11.026, 13.434], [3.172, 12.584, 5.79], [8.889, 14.02, 3.485], [5.475, 12.746, 2.099], [7.745, 13.238, 1.603], [13.412, 11.837, 11.255], [6.489, 6.15, 1.067]]}}, "notes_on_the_results": {"why_null": "Values of tauc_gap_ev that aren't known to be sound are left out. Values of youngs_modulus_gpa, bulk_modulus_gpa and shear_modulus_gpa that aren't known to be sound are left out."}, "run_times": ["melt and quench on a learned NEP in LAMMPS, and an anneal on PET-MAD-S 1.6, of which only 4 hot melts are used here, 6 runs (97 to 104 atoms): 864 to 1,100 s each on 4 vCPUs (AMD EPYC, Intel Xeon).", "r²SCAN+rVV10 dynamics in the DFT code, for one of a quench's four stages, 16 runs (98 to 104 atoms): 163 to 216 s each on one H100.", "r²SCAN+rVV10 relaxation, 4 runs (98 to 104 atoms): 217 to 299 s each on 8 vCPUs (AMD EPYC, Intel Xeon).", "r²SCAN optical spectrum and HSE06 levels in the DFT code, 4 runs (98 to 104 atoms): 123 to 284 s each on 16 vCPUs (AMD EPYC, Intel Xeon).", "r²SCAN+rVV10 elastic constants in the DFT code, with the ions' moves proposed by the learned potential PET-MAD-S 1.6, 4 runs (98 to 104 atoms): 201 to 417 s each on 16 vCPUs (AMD EPYC, Intel Xeon).", "r²SCAN response to a field in the DFT code, 4 runs (98 to 104 atoms): 20 to 28 s each on one H100.", "r²SCAN+rVV10 force constants in the DFT code, along moves proposed by the learned potential PET-MAD-S 1.6, 4 runs (98 to 104 atoms): 130 to 321 s each on 16 vCPUs (AMD EPYC, Intel Xeon)."]}